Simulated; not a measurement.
{"formula": "ZrMnRh2", "space_group": "P4/mmm", "property": "surface energy and work function", "of": {"face": "(0 0 1)", "terminations": ["ZrMn, with 2 Rh at 1.70 Å beneath it as cut", "2 Rh, with ZrMn at 1.70 Å beneath it as cut"]}, "method": {"name": "r²SCAN on a slab", "program": "dft", "known_error": "In our r²SCAN tests on four faces of Fe and Ni, work functions were 0.25 to 1.0 eV too low, and Fe's mean surface energy matched measurement; other magnets' are untested."}, "notes": ["The slab was started in the crystal's magnetic order, and no other was tried at the face.", "The surface stress is rough: in our test on one face of a metal, it went from 0.8 to 1.9 N/m with the mesh and the thickness.", "The moments are sizes, for each element's outermost atoms, however deep those lie. Each is within a sphere whose radius is about 0.4 of its atom's shortest bond, so a change in that bond at the face changes the value by that alone.", "The cut breaks 21.6 Mn–Rh (2.74 Å), 21.6 Zr–Rh (2.74 Å) and 5.4 Zr–Zr (3.40 Å) bonds per nm², for the two new faces together.", "The slab's two sides differ, so its energy and stress are their means, and any pair of numbers is in the order of the terminations.", "The slab is bare and stoichiometric. A learned potential (PET-OMat) chose its cut and starting positions, from which r²SCAN relaxed it, with its middle held. A reconstruction may have been missed, and no other thickness was tried.", "The remaining notes are on the crystal's structure and ground state.", "r²SCAN can give a metal moments that are too large, or that the real one lacks, and can choose the wrong order."], "structure": {"cell": {"a": 4.306, "c": 3.405}, "sites": [["Zr", "1a", 0, 0, 0], ["Mn", "1c", 0.5, 0.5, 0], ["Rh", "2e", 0, 0.5, 0.5]], "relaxed_in": "r²SCAN", "starting_structure": "a calculated one from the Open Quantum Materials Database", "slab": {"atoms": 12, "thickness_A": 10.2, "surface_cell": {"a": 4.31, "b": 4.31, "gamma": 90.0}}}, "values": {"mean_surface_energy_J_per_m2": 2.51, "work_function_eV": [3.72, 4.41], "mean_tensile_surface_stress_averaged_over_directions_N_per_m": 1.2, "outer_atoms_move_out_from_slab_middle_A": [{"Zr": 0.0, "Mn": -0.08}, {"Rh": -0.2}], "moment_within_spheres_of_topmost_atoms_μB": [{"Mn": 4.13, "Rh": 0.36}, {"Mn": 3.91, "Rh": 0.52}], "their_moment_within_spheres_in_the_crystal_μB": [{"Mn": 4.08, "Rh": 0.37}, {"Mn": 4.08, "Rh": 0.37}]}, "ground_state": {"method": "r²SCAN", "program": "dft", "energy_above_hull_meV_per_atom": 0, "magnetic_order": "ferromagnetic"}, "notes_on_the_results": {"notes": ["Another cut of this face gives 2.32 J/m².", "Another cut of this face gives 2.4 J/m²."]}, "run_times": {"this_property": ["The learned potential PET-OMat, first guess at the structure, which DFT may not use (4 atoms): 8 s on 4 vCPUs (AMD EPYC).", "The learned potential PET-OMat, screening and relaxations of candidate slabs, 3 runs (at most 96 atoms): from 35 s (1 face) to 2.4 min (13 faces) on 16 vCPUs (AMD EPYC), summing to 3.7 min.", "r²SCAN relaxation in a fixed cell, 5 runs (spin-polarised, cell with vacuum, 5 steps): from 46 s (12 atoms, 99 k-points) to 2.3 min (24 atoms, 45 k-points) on 16 vCPUs (Intel Xeon), summing to 6.8 min.", "r²SCAN single point, 7 runs (spin-polarised): from 16 s (8 atoms, 1,820 k-points) to 1.7 min (24 atoms, 91 k-points, cell with vacuum) on 16 vCPUs, summing to 6.2 min.", "r²SCAN single point, 3 runs (4 atoms, spin-polarised): from 34 s (3,380 k-points) to 77 s (2,900 k-points) on 4 vCPUs (Intel Xeon), summing to 2.8 min.", "Together these used 4.6 vCPU-hours.", "These runs were for 5 cuts of its faces together."]}}